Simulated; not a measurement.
{"formula": "Cs4Cl3F", "space_group": "Cmmm", "property": "orbital make-up of the electronic states", "method": {"name": "r²SCAN+rVV10, with Löwdin's projections of the states", "program": "our DFT code", "known_error": "In our tests on 61 crystals, our DFT code and VASP agreed within 0.05 eV on a centre and 1 point on a share nine times in ten, but another choice of orbitals often changes a share by 10 to 60% of itself, and typically moves a centre by 0.1 eV, or by 0.3 for an early metal's d and 0.7 for a metal's p."}, "notes": ["Our DFT code projects the states on free atoms' orbitals, made orthogonal by Löwdin's method, and our own script averages over energy, so counts and shares are approximate.", "A shell's centre is the mean energy of the middle 80% of its filled states, over all its element's atoms, and its marks are the means around their 10% and 90% points. Its count includes its share of the bonds, so a formally empty shell has one too.", "What a shell has below the lowest energy that is counted, as in the 2s bands of N, O and F, is left out, so its count can be short.", "Energies are from the valence-band top, and states are counted down to −12 eV, or −17 for Cs 5p. A shell may have gaps between its marks, so its centre is a mean and needn't be a level. Weight in a distant band can pull a mark far out, and the centre too.", "The shares of the highest filled and the lowest empty state are means over any states that are degenerate with them. Those within 0.3 eV can differ, since a flatter band nearby can outweigh that state.", "The empty d shell of Cs isn't projected on, so the other atoms' shares take in part of that weight.", "These states are calculated without spin–orbit coupling, which would split Cs 5p.", "The remaining notes are on the crystal's structure and ground state.", "The gap of a halide in r²SCAN+rVV10 is typically 25 to 35% too narrow, by our tests."], "caution": "Some of these results are doubtful; see the notes after them.", "values": {"filled_shells": {"Cs 5p": {"electrons_per_atom": 6.0, "centre_eV": -6.0, "lower_mark_eV": -6.3, "upper_mark_eV": -5.8}, "Cl 3p": {"electrons_per_atom": 5.8, "centre_eV": -0.47, "lower_mark_eV": -1.0, "upper_mark_eV": -0.1}, "F 2p": {"electrons_per_atom": 5.9, "centre_eV": -0.72, "lower_mark_eV": -0.8, "upper_mark_eV": -0.5}}, "shares_within_0.3_eV_of_the_valence_band_top_percent": {"Cl 3p": 91, "F 2p": 4, "the rest": 4}, "shares_within_0.3_eV_of_the_conduction_band_bottom_percent": {"Cl 3p": 1, "the rest": 99}, "shares_of_the_highest_filled_state_percent": {"Cl 3p": 94, "F 2p": 4, "the rest": 2}, "shares_of_the_lowest_empty_state_percent": {"the rest": 100}}, "structure": {"cell": {"a": 9.477, "b": 13.373, "c": 4.729}, "sites": [["Cs", "4g", 0.2253, 0, 0], ["Cs", "4j", 0, 0.2299, 0.5], ["Cl", "2c", 0.5, 0, 0.5], ["Cl", "4e", 0.25, 0.25, 0], ["F", "2d", 0, 0, 0.5]], "relaxed_in": "r²SCAN+rVV10", "starting_structure": "a calculated one from the Alexandria database"}, "ground_state": {"method": "r²SCAN+rVV10", "program": "our DFT code", "energy_above_hull_meV_per_atom": 66, "magnetic_order": "none"}, "notes_on_the_results": {"notes": ["The highest energy at which Cs 5p holds most of the states is −5.76 eV, and the next band begins 4.65 eV above that.", "The rest of the states lies in shells that aren't named, such as most elements' outer s, or in no orbital, as between the atoms. At the conduction-band bottom it is so large that the named shells are a poor description. Most metals' empty p shells aren't projected on, so their neighbours' counts and shares take in part of that weight.", "The remaining notes are on the crystal's structure and ground state.", "Another structure of this formula, one from Alexandria in space group P2/c, lies 6 meV per atom below the crystal."]}, "run_times": {"this_property": ["Our DFT code, r²SCAN+rVV10 single point with density of states (8 atoms, 96 k-points, 588-point k-mesh for the density of states): 29 s on 16 vCPUs (Intel Xeon)."]}}